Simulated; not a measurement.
{"formula": "C13H13CuN3O3", "space_group": "P2_1", "property": "refractive index and optical absorption", "method": {"name": "r²SCAN+rVV10 by independent particles, moved to HSE06's gap, without excitons, local fields, phonons or spin–orbit coupling", "program": "dft", "known_error": "We have no test on magnets, and in our tests on 54 other crystals with direct gaps over 1.2 eV, it missed the refractive index measured below the gap by 3% on average."}, "notes": ["The onsets share the error of HSE06's gap. In our tests on nine magnetic oxides of copper, HSE06's gap was always wider than the measured one, by 1.4 eV on average.", "Coordinates of k are in the reciprocal axes of the conventional cell.", "The remaining notes are on the crystal's structure and ground state.", "r²SCAN makes azides too stable beside N₂. So an azide can seem stable though the real one would release energy by giving off N₂.", "r²SCAN binds monovalent Cu in oxides too weakly against divalent Cu and the metal, by about 0.1 eV for each Cu atom in our test against measurement. So it makes Cu₂O unstable against CuO and Cu, though the real one is stable.", "Without a U, the gap in r²SCAN+rVV10 of a compound with moments on an open d shell can be several times too narrow.", "r²SCAN+rVV10 can choose the wrong magnetic order, or give one to a crystal that really has none."], "caution": "Some of these results are doubtful; see the notes after them.", "structure": {"cell": {"a": 7.534, "b": 6.148, "c": 14.451, "beta": 104.49}, "sites": [["N", "2a", 0.0579, 0, 0.028], ["N", "2a", 0.1893, 0.9979, 0.0018], ["N", "2a", 0.3245, 0.9958, 0.9719], ["H", "2a", 0.0005, 0.7023, 0.7876], ["H", "2a", 0.0954, 0.6806, 0.6881], ["H", "2a", 0.1113, 0.6723, 0.5169], ["H", "2a", 0.1174, 0.834, 0.3616], ["H", "2a", 0.1534, 0.336, 0.7848], ["H", "2a", 0.1874, 0.3659, 0.6313], ["H", "2a", 0.1617, 0.4944, 0.9322], ["H", "2a", 0.2114, 0.8316, 0.7898], ["H", "2a", 0.2139, 0.8158, 0.2098], ["H", "2a", 0.3416, 0.0379, 0.5912], ["H", "2a", 0.3641, 0.4705, 0.7915], ["H", "2a", 0.4251, 0.0131, 0.4369], ["H", "2a", 0.4303, 0.1761, 0.2808], ["Cu", "2a", 0.494, 0.7397, 0.9974], ["C", "2a", 0.1291, 0.6865, 0.7661], ["C", "2a", 0.1784, 0.5274, 0.4994], ["C", "2a", 0.1857, 0.6905, 0.3438], ["C", "2a", 0.221, 0.3574, 0.5628], ["C", "2a", 0.2322, 0.4844, 0.8093], ["C", "2a", 0.2232, 0.5171, 0.4102], ["C", "2a", 0.2395, 0.6815, 0.2601], ["C", "2a", 0.3088, 0.1699, 0.5401], ["C", "2a", 0.314, 0.3278, 0.3873], ["C", "2a", 0.3289, 0.494, 0.2372], ["C", "2a", 0.3552, 0.1557, 0.4542], ["C", "2a", 0.3628, 0.3198, 0.2991], ["C", "2a", 0.3889, 0.4889, 0.1464], ["O", "2a", 0.2754, 0.4904, 0.9118], ["O", "2a", 0.4023, 0.6709, 0.1081], ["O", "2a", 0.4211, 0.3044, 0.1157]], "relaxed_in": "r²SCAN+rVV10", "starting_structure": "a measured one from the Crystallography Open Database"}, "values": {"refractive_index_at_long_wavelengths": 1.77, "electronic_permittivity": 3.15, "refractive_index_at_589_nm": 1.83, "refractive_index_at_589_nm_by_polarisation": {"at 43° from a": 1.65, "along b": 1.79, "at 28° from c": 2.03}, "birefringence_at_long_wavelengths": 0.342, "birefringence_at_589_nm": 0.379, "abbe_number": 18, "onset_of_direct_absorption_at_1_per_μm_eV": 3.06, "onset_above_band_gap_eV": 0.04, "onset_of_direct_absorption_at_10_per_μm_eV": 4.83, "direct_absorption_at_589_nm_per_μm": 0, "efficiency_of_an_ideal_solar_cell_0.5_μm_thick_by_direct_absorption_percent": 2.7}, "ground_state": {"method": "r²SCAN+rVV10", "program": "dft", "energy_above_hull_meV_per_atom": 249, "magnetic_order": "ferromagnetic", "kind_of_order_is_decided_in_this_method": false}, "notes_on_the_results": {"notes": ["Every transition is moved up by 1.64 eV, which makes the least direct gap 3.02 eV, as in HSE06. That is also its band gap.", "The transition across r²SCAN+rVV10's least direct gap, at the zone-boundary point k = (0, 0, 0.5), is forbidden or nearly so: its Kane energy 2|p|²/m is under 0.01 eV. The first transition at that point whose mean Kane energy is 1 eV or more lies 0.97 eV higher.", "Some polarisation reaches 1 per μm at 3.02 eV, and at 3.76 eV all of them do, a spread of 0.74 eV. The first polarisation lies along a and the last at 32° from c, 74° apart. In between, the strongest absorption falls back to 0.11 per μm, at 3.41 eV.", "Up to 10 eV, the mean ε₂, smoothed by 0.1 eV, has 6 peaks, of which the lowest in energy and the most prominent are 0.63 at 3.8 eV, 2.4 at 5.0 eV, 8.7 at 5.7 eV and 3.0 at 6.5 eV.", "Sunlight (AM1.5G) offers 1.7 mA/cm² above the band gap of 3.02 eV, of which a film 500 nm thick on a mirror, with no reflection at its front, absorbs 1.1. With only the radiative loss of a perfect absorber with that gap, a film's efficiency would be 2.7%. That is as uncertain as the absorption near the edge.", "The shift exceeds the gap that it corrects, so the strength of the absorption near the edge is uncertain. Where that absorption is strong, the index is uncertain too, even at long wavelengths. In a magnet one shift for all transitions is crude, and those within an ion's own shell, which colour many such crystals, are missing. Local fields would lower the index and the absorption most for light polarised perpendicular to its chains.", "The remaining notes are on the crystal's structure and ground state.", "Its volume ends 7% smaller than in the measured structure from which it began. The calculation leaves out thermal and zero-point expansion.", "The magnetic order is undecided, since the lowest states are too close to rank with confidence.", "The gap depends on the order: in r²SCAN+rVV10 and on the same k-points, another state, with opposed spins and no net moment, has a gap that is 0.13 eV wider."]}, "run_times": {"this_property": ["HSE06 single point with band energies (66 atoms, 12 k-points, bands at 6 k-points, spin-polarised): 69 s on 32 vCPUs (AMD EPYC).", "r²SCAN+rVV10 single point with independent-particle optics (66 atoms, 64 k-points, 276 bands, k·p interpolation between the k-points, spin-polarised): 3.8 min on 16 vCPUs (AMD EPYC).", "r²SCAN+rVV10 single point with independent-particle optics (66 atoms, 64 k-points, 1 k-point for the optics, 79 empty bands, spin-polarised): 2.7 min on 16 vCPUs (AMD EPYC).", "Together these used 2.4 vCPU-hours."]}}